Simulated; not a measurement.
{"formula": "Pb2Bi2O7", "space_group": "Cm", "property": "spin–orbit splittings at the band edges", "method": {"name": "r²SCAN with spin–orbit coupling", "program": "dft", "known_error": "In our tests on 11 semiconductors with no atom heavier than tellurium, r²SCAN's split-off energies were typically 5% under the measured ones (in Carrier and Wei, arXiv:cond-mat/0403409), while its gaps are usually too narrow, and its spin splittings have had only one test against measurement (Sakano et al., arXiv:1205.3005)."}, "notes": ["The bands, and so the gap, were made self-consistent with spin–orbit coupling, with no atom moved.", "Coordinates of k are in the reciprocal axes of the conventional cell.", "The remaining notes are on the crystal's structure and ground state.", "The gap in r²SCAN is typically 20 to 30% too narrow, by our tests."], "caution": "The crystal's structure or ground state is in some doubt; see the notes after the results.", "values": {"r²SCAN_gap_without_the_coupling_eV": 1.15, "r²SCAN_gap_with_the_coupling_eV": 1.11, "valence_top_at": "near k = (0, 0.03, 0.5)", "conduction_bottom_at": "near k = (0.02, 0, 0.49)", "valence_spin_splitting_meV": 5, "valence_spin_splitting_coefficient_α_eV_Å": 0.1, "conduction_spin_splitting_meV": 11, "conduction_spin_splitting_coefficient_α_eV_Å": 0.29}, "structure": {"cell": {"a": 8.325, "b": 7.065, "c": 5.481, "beta": 92.41}, "sites": [["Pb", "2a", 0, 0, 0], ["Pb", "2a", 0.4949, 0, 0.9699], ["Bi", "4b", 0.231, 0.2477, 0.5052], ["O", "2a", 0.2001, 0, 0.2718], ["O", "2a", 0.2747, 0, 0.7472], ["O", "2a", 0.7455, 0, 0.8985], ["O", "4b", 0.4808, 0.2287, 0.2224], ["O", "4b", 0.5086, 0.2741, 0.724]], "relaxed_in": "r²SCAN", "starting_structure": "a calculated one from the Alexandria database"}, "ground_state": {"method": "r²SCAN", "program": "dft", "energy_above_hull_meV_per_atom": 65, "magnetic_order": "none"}, "notes_on_the_results": {"notes": ["Without the coupling, neither edge is a threefold level that lies clear of the other bands, so no split-off energy is given.", "Spins at the valence edge: the band's two branches lie 4.9 meV apart. The edge lies 0.025 Å⁻¹ from the zone-boundary point k = (0, 0, 0.5), where time reversal makes them meet, and 1.1 meV higher than the band there. Near that point they part by 2αk, with a linear coefficient α of 0.10 eV Å along [0 1 0] and next to nothing across it. The spins keep mostly to one axis, roughly along [1 0 1]. Their component along it makes up 93% of their squared length, with each direction of k weighted by its splitting squared. Rashba's pattern makes up 69% of the spins' squared length, with the same weights.", "Spins at the conduction edge: the band's two branches lie 11 meV apart. The edge lies 0.019 Å⁻¹ from the zone-boundary point k = (0, 0, 0.5), where time reversal makes them meet, and 2.1 meV lower than the band there. Near that point they part by 2αk, with a linear coefficient α of 0.29 eV Å roughly along [2 0 −3], 0.11 along [0 1 0], and next to nothing at right angles to both. The spins mix Rashba's pattern with Dresselhaus's. Their component along any one axis makes up at most 88% of their squared length, with each direction of k weighted by its splitting squared. Rashba's pattern makes up 26% of the spins' squared length, with the same weights.", "The remaining notes are on the crystal's structure and ground state.", "The crystal lies 65 meV per atom above another structure of this formula, one built by analogy with a form of Bi₂Hf₂O₇, in space group Fdd2."]}, "run_times": {"this_property": ["r²SCAN+SOC single point with band energies (11 atoms, 72 k-points, with a search for the band edges over many further k-points): 44 s on 16 vCPUs (Intel Xeon)."]}}